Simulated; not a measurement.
{"formula": "Sc3BrCl7", "space_group": "Cm", "property": "Bader charges", "method": {"name": "r²SCAN+rVV10, with Bader's analysis of the density", "program": "our DFT code", "known_error": "In our tests on over 100 crystals, our DFT code's and VASP's mean charges of an element differed by 0.01 e in the median, and by about 0.3 e at most, in perchlorates, where our DFT code's match a calculation with all the electrons."}, "notes": ["A Bader charge is not an oxidation state: in a salt it's usually smaller, and in an alloy it also counts how the atoms share the space.", "Our own script averages the atoms' charges, and gives any maximum of the density on a bond between two like atoms of a non-metal or metalloid to those atoms.", "Electrons between the atoms, as in an electride, count as an atom's unless the density has a maximum there.", "The remaining notes are on the crystal's structure and ground state.", "Without a U, r²SCAN+rVV10 can turn an insulating oxide or halide with moments into a metal.", "r²SCAN+rVV10 can give a metal moments that are too large, or that the real one lacks, and can choose the wrong order."], "caution": "The crystal's structure or ground state is in some doubt; see the notes after the results.", "structure": {"cell": {"a": 12.696, "b": 7.35, "c": 8.586, "beta": 136.11}, "sites": [["Sc", "2a", 0, 0, 0], ["Sc", "4b", 0.2494, 0.2488, 1.0023], ["Br", "2a", 0.6957, 0, 0.7205], ["Cl", "2a", 0.2141, 0, 0.7712], ["Cl", "2a", 0.2884, 0, 0.2531], ["Cl", "2a", 0.7858, 0, 0.2329], ["Cl", "4b", 0.0261, 0.2394, 0.2323], ["Cl", "4b", 0.4722, 0.2594, 0.7678]], "relaxed_in": "r²SCAN+rVV10", "starting_structure": "a calculated one from the Alexandria database"}, "values": {"mean_charges_e": {"Sc": 1.88, "Br": -0.68, "Cl": -0.71}, "mean_basin_volumes_Å3": {"Sc": 10.2, "Br": 32.8, "Cl": 30.5}}, "ground_state": {"method": "r²SCAN+rVV10", "program": "our DFT code", "energy_above_hull_meV_per_atom": 21, "magnetic_order": "ferromagnetic", "kind_of_order_is_decided_in_this_method": false}, "notes_on_the_results": {"notes": ["The remaining notes are on the crystal's structure and ground state.", "The magnetic order is undecided, since the lowest states are too close to rank with confidence.", "The ground state's Fermi level lies about 0.2 eV above a gap of about 3.5 eV, with 1 electron between them for every 11 atoms."]}, "run_times": {"this_property": ["Our DFT code, r²SCAN+rVV10 single point with Bader charges (11 atoms, 360 k-points, spin-polarised): 2.7 min on 16 vCPUs (Intel Xeon)."]}}